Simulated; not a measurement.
{"formula": "Ba3Zn4Si2", "space_group": "C2/m", "property": "surface energy and work function", "of": {"face": "(1 0 0)", "termination": "half a plane of Ba, with Zn at 0.74 Å and Si at 1.40 Å beneath it as cut"}, "method": {"name": "r²SCAN on a slab", "program": "dft", "known_error": "In our r²SCAN tests on four faces of Fe and Ni, work functions were 0.25 to 1.0 eV too low, and Fe's mean surface energy matched measurement; other magnets' are untested."}, "notes": ["The slab was started in the crystal's magnetic order, and no other was tried at the face.", "The surface stress is rough: in our test on one face of a metal, it went from 0.8 to 1.9 N/m with the mesh and the thickness.", "The cut leaves half of one plane on each side, and a face that ends in a whole plane can have very different values.", "The cut breaks 20.1 Ba–Zn (3.50 to 3.59 Å), 10.1 Ba–Si (3.53 to 3.54 Å) and 2.5 Zn–Zn (2.75 Å) bonds per nm², for the two new faces together.", "The slab is bare and stoichiometric. A learned potential (PET-OMat) chose its cut and starting positions, from which r²SCAN relaxed it. A reconstruction may have been missed, and no other thickness was tried."], "caution": "Some of these results are doubtful; see the notes after them.", "values": {"surface_energy_J_per_m2": 0.69, "work_function_eV": 2.56, "tensile_surface_stress_averaged_over_directions_N_per_m": 0.1, "outer_atoms_move_out_from_slab_middle_A": {"Ba": -0.01}}, "structure": {"cell": {"a": 12.464, "b": 4.342, "c": 9.163, "beta": 96}, "sites": [["Ba", "2a", 0, 0, 0], ["Ba", "4i", 0.3377, 0, 0.3395], ["Zn", "4i", 0.0595, 0, 0.3818], ["Zn", "4i", 0.2791, 0, 0.9341], ["Si", "4i", 0.3867, 0, 0.7201]], "relaxed_in": "r²SCAN", "starting_structure": "a calculated one from the Alexandria database", "slab": {"atoms": 36, "thickness_A": 12.4, "surface_cell": {"a": 4.34, "b": 18.33, "gamma": 90.0}}}, "ground_state": {"method": "r²SCAN", "program": "dft", "energy_above_hull_meV_per_atom": 30, "magnetic_order": "ferromagnetic", "kind_of_order_is_decided_in_this_method": false}, "notes_on_the_results": {"notes": ["Relaxing moves Zn atoms by up to 1.1 Å, so the values are of a face that has rearranged, and may no longer end as it was cut.", "Another cut of this face gives 0.71 J/m², as the mean of its two sides.", "The remaining notes are on the crystal's structure and ground state.", "The magnetic order is undecided, since the lowest states are too close to rank with confidence. DFT often gives a metal weak moments that the real one lacks, so this one's may not be real."]}, "run_times": {"this_property": ["The learned potential PET-OMat, first guess at the structure, which DFT may not use (9 atoms): 9 s on 4 vCPUs (AMD EPYC).", "The learned potential PET-OMat, screening and relaxations of candidate slabs, 3 runs (at most 96 atoms): from 47 s (1 face) to 2.1 min (15 faces) on 16 vCPUs, summing to 3.8 min.", "r²SCAN relaxation in a fixed cell, 6 runs (spin-polarised, cell with vacuum): from 2.5 min (18 atoms, 36 k-points, 5 steps) to 6.2 min (36 atoms, 18 k-points, 5 steps) on 16 vCPUs (Intel Xeon), summing to 25 min.", "r²SCAN single point, 11 runs (spin-polarised): from 50 s (9 atoms, 858 k-points) to 24 min (36 atoms, 39 k-points, cell with vacuum) on 16 vCPUs, summing to 61 min.", "Together these used 24 vCPU-hours.", "These runs were for 6 cuts of its faces together."]}}